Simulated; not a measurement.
{"step": "C• + HF → C–F + H", "site": "a dangling bond on C, backed by three Si", "place": "0.8 Å into the 4H-SiC from interface 2, the C face, (000-1), of 4H-SiC under SiO₂", "stack": "SiO₂ on the polar faces of 4H-SiC", "series": ["a molecule that passivates one dangling bond and frees an H atom (at H187, a dangling bond on C, backed by three Si) in a stack of SiO₂ on the polar faces of 4H-SiC, by the molecule", "the step X• + HF → X–F + H (X is the site's own atom), at the dangling bonds in a stack of SiO₂ on the polar faces of 4H-SiC"], "model": "The clean cell has 282 atoms and is 11.1 × 11.1 Å in the plane. It repeats 15 Å of 4H-SiC and 11 Å of amorphous SiO₂, with no vacuum. In the plane the 4H-SiC has r²SCAN's lattice constant (a = 3.078 Å). The film is one small, fully bonded network of about 2.2 g/cm³, which stands in for the glass. Interface 1 has 11 Si–O bonds to the film, with one C adatom on three Si. Interface 2 has eight C–Si and three C–O bonds to the film. The cell is one of 48 networks that were annealed by switching bonds under a model of springs, with eight H atoms on chosen sorts of site. The learned potential PET-MAD relaxed the lowest, and r²SCAN chose among eight for a low energy, a clean gap, a small field in the channel and a usual density. The cell was aged until 47 anneals and pushes with PET-MAD proposed nothing that r²SCAN put 0.01 eV lower. r²SCAN then relaxed its atoms and its period. A real interface has many local structures, and this is only one.", "method": "Plane-wave PAW DFT in our DFT code, with waves that fade out about a cutoff of 510 eV and end at 561, the one k-point (¼, ¼, ¼) and 0.01 eV of Gaussian smearing. A model of springs sketched routes for this step, with its possible partners and the sides from which they meet. PET-MAD and another learned potential followed those, and proposed 3 routes. The meta-GGA r²SCAN took a single point at each one's top, and relaxed the ends of each, with all atoms free in a fixed lattice. It ran a climbing-image nudged elastic band of five inner images on 3 of them, and the one with about the lowest top is given, with a preference for the named bonds and for low ends. The screened hybrid HSE06 then relaxed that route's ends and band again. The values in the double range-separated hybrid HISS and the long-range corrected hybrid LC-ωPBE are single points on HSE06's structures. The values in r²SCAN+rVV10 and the GGA RPBE are single points on r²SCAN's structures. The periodic images of each stage's fitted dipole are removed by this study's own model of layered dielectrics. Every functional's start, top and end were solved with a search for lower electronic states. This is one step at one site of one model, and another mechanism can be lower. The energies have no vibrations, tunnelling or temperature.", "known_errors": "Against 10 measured activation energies of H₂'s reaction with dangling bonds and of the H's loss, with zero-point terms, HSE06 was 0.35 eV off on average (16% of their size). That missed our marks, but beat predicting no change between like cases. The others' mean misses were: HISS 0.36 eV (17%), r²SCAN 0.39 eV (18%). At the Si and Ge of a channel, its barriers counted from H₂ in the gas were on average 0.33 eV too low (21%), and its energies to free an H atom 0.48 eV too high (18%). Some of the measured barriers count from H₂ dissolved in the oxide, which could move that first error by 0.1 eV (6%) either way. Those are all in Si, SiGe, SiC or SiO₂, and no other material's, passivant's or step's energy was checked. In 162 cases drawn at random, a wider search from another seed found a top over 0.1 eV lower in r²SCAN for 11, by up to 1.05 eV (65% of its barrier). In 124 cases, VASP's r²SCAN barrier on the same structures differed by 0.01 eV on average (0.9%). A site alone was relaxed once from the clean stack's structure, with no search for lower forms. ", "conventions": "The reaction energy is the end's less the start's. Each is this route's own local minimum, with the reactants or the products side by side, and their lowest form can lie well under it. Atoms keep their numbers in the clean stack, but for added ones and the site's own H, which follow those, and z runs across the layers. Each near atom is given in one periodic image, so a bond may cross the cell's edge. An IAO charge is an atom's charge in our DFT code's intrinsic atomic orbitals.", "bonds_in_HSE06": {"broken": ["F283–H284"], "formed": ["C2–F283"]}, "barrier_eV": {"HSE06": 2.86, "HISS": 3.12, "LC-ωPBE": 3.07, "r²SCAN": 2.71, "r²SCAN+rVV10": 2.67, "RPBE": 2.56}, "reverse_barrier_eV": {"HSE06": 0.92, "HISS": 1.09, "LC-ωPBE": 1.19, "r²SCAN": 0.73, "r²SCAN+rVV10": 0.73, "RPBE": 0.75}, "reaction_energy_eV": {"HSE06": 1.94, "HISS": 2.03, "LC-ωPBE": 1.88, "r²SCAN": 1.98, "r²SCAN+rVV10": 1.95, "RPBE": 1.81}, "eV over the neutral dangling bond alone and HF in the gas": {"start": {"HSE06": 0.27, "HISS": 0.18, "LC-ωPBE": 0.27, "r²SCAN": 0.07, "r²SCAN+rVV10": -0.11, "RPBE": 0.78}, "top": {"HSE06": 3.13, "HISS": 3.3, "LC-ωPBE": 3.34, "r²SCAN": 2.78, "r²SCAN+rVV10": 2.56, "RPBE": 3.34}, "end": {"HSE06": 2.21, "HISS": 2.21, "LC-ωPBE": 2.15, "r²SCAN": 2.05, "r²SCAN+rVV10": 1.83, "RPBE": 2.58}}, "eV over the neutral passivated site alone and a free H atom": {"start": {"HSE06": -1.86, "HISS": -1.97, "LC-ωPBE": -1.81, "r²SCAN": -2.04, "r²SCAN+rVV10": -2.09, "RPBE": -1.59}, "top": {"HSE06": 1.0, "HISS": 1.15, "LC-ωPBE": 1.26, "r²SCAN": 0.67, "r²SCAN+rVV10": 0.58, "RPBE": 0.96}, "end": {"HSE06": 0.08, "HISS": 0.06, "LC-ωPBE": 0.07, "r²SCAN": -0.06, "r²SCAN+rVV10": -0.14, "RPBE": 0.21}}, "reaction_energy_between_the_separated_parts_eV": {"HSE06": 2.13, "HISS": 2.15, "LC-ωPBE": 2.08, "r²SCAN": 2.11, "r²SCAN+rVV10": 1.98, "RPBE": 2.37}, "agreement_of_the_functionals": {"spread_of_the_barrier": "0.56 eV, or 20% of HSE06's barrier", "all_give_the_reaction_energy_one_sign": true}, "paths": {"HSE06": {"distance_along_it_angstrom": [0.0, 0.34, 1.2, 1.89, 2.03, 2.99, 3.97], "uncorrected_energy_eV": [0.0, 0.05, 2.86, 2.27, 2.22, 2.01, 1.94], "lengths_angstrom": {"C2–F283": [2.42, 2.38, 1.61, 1.42, 1.42, 1.42, 1.42], "F283–H284": [0.95, 0.94, 1.42, 2.18, 2.3, 3.18, 4.05]}}, "r²SCAN": {"distance_along_it_angstrom": [0.0, 0.66, 1.31, 1.99, 2.59, 3.41, 4.01], "uncorrected_energy_eV": [0.0, 0.19, 2.71, 2.25, 2.1, 2.01, 1.98], "lengths_angstrom": {"C2–F283": [2.4, 2.34, 1.63, 1.45, 1.45, 1.44, 1.44], "F283–H284": [0.96, 0.93, 1.48, 2.22, 2.77, 3.51, 4.04]}}}, "hydrogen's_vibrations_in_r²SCAN": {"moving_atoms_with_all_others_held": ["H284"], "harmonic_modes_per_cm": {"start": [702, 866, 3192], "top": ["776i", 389, 644], "end": [156, 244, 326]}, "zero_point_energy_to_add_eV": {"barrier": {"H": -0.231, "D": -0.163}, "reverse_barrier": {"H": 0.019, "D": 0.013}, "reaction_energy": {"H": -0.25, "D": -0.177}}}, "rates": {"about": "Estimates as (kT/h) exp(−barrier/kT), with any zero-point term above, and with no entropy or tunnelling. They are for atoms that already lie as at that end, so the supply of a reactant isn't in them. A barrier under 0.15 eV has none, nor has a path with no top between its ends, or an end that is held or that lies over a dip. The isotope ratio is from the harmonic partition functions of the modes above. An error of 0.1 eV is a factor of 18 at 125 °C, and of 6 at 400 °C.", "forward at 125 °C": {"log10_per_second": {"HSE06": -20.4, "HISS": -23.7, "LC-ωPBE": -23.0, "r²SCAN": -18.5, "r²SCAN+rVV10": -18.0, "RPBE": -16.6}, "spread_in_decades": 7.1, "rate_over_that_with_D_for_every_moving_H": 6.4}, "forward at 400 °C": {"log10_per_second": {"HSE06": -6.5, "HISS": -8.5, "LC-ωPBE": -8.1, "r²SCAN": -5.4, "r²SCAN+rVV10": -5.1, "RPBE": -4.3}, "spread_in_decades": 4.2, "rate_over_that_with_D_for_every_moving_H": 2.9}, "reverse at 125 °C": {"log10_per_second": {"HSE06": 1.0, "HISS": -1.1, "LC-ωPBE": -2.4, "r²SCAN": 3.4, "r²SCAN+rVV10": 3.4, "RPBE": 3.2}, "spread_in_decades": 5.8, "rate_over_that_with_D_for_every_moving_H": 1.3}, "reverse at 400 °C": {"log10_per_second": {"HSE06": 6.1, "HISS": 4.8, "LC-ωPBE": 4.1, "r²SCAN": 7.5, "r²SCAN+rVV10": 7.5, "RPBE": 7.4}, "spread_in_decades": 3.4, "rate_over_that_with_D_for_every_moving_H": 1.4}}, "electrons_in_HSE06": {"gap of 4H-SiC, eV": 3.13, "start": {"iao_charges": {"F283": -0.52, "H284": 0.45, "C2": -0.82}, "hirshfeld_spins": {"C2": 0.59}, "localised orbitals over the valence edge of 4H-SiC": [{"eV": 0.1, "spin": "up", "filling": 1.0, "largest_shares": {"C2": 0.41}}, {"eV": 2.85, "spin": "down", "filling": 0.0, "largest_shares": {"C2": 0.51}}]}, "top": {"iao_charges": {"F283": -0.35, "H284": 0.11, "C2": -0.61}, "hirshfeld_spins": {"H284": 0.46, "C2": 0.19}, "localised orbitals over the valence edge of 4H-SiC": [{"eV": 1.28, "spin": "up", "filling": 1.0, "largest_shares": {"H284": 0.5, "C2": 0.19}}]}, "end": {"iao_charges": {"F283": -0.31, "H284": 0.01, "C2": -0.49}, "hirshfeld_spins": {"H284": 0.82}, "localised orbitals over the valence edge of 4H-SiC": [{"eV": -1.28, "spin": "up", "filling": 1.0, "largest_shares": {"H284": 0.22}}]}}, "ends_in_HSE06": {"start": [{"atom": "F283", "bonds_angstrom": {"H284": 0.95}}, {"atom": "H284", "bonds_angstrom": {"F283": 0.95}}, {"atom": "C2", "bonds_angstrom": {"Si17": 1.828, "Si16": 1.831, "Si19": 1.834}, "bond_angles_degrees": [114.0, 117.1, 118.8]}], "end": [{"atom": "F283", "bonds_angstrom": {"C2": 1.422}}, {"atom": "H284", "bonds_angstrom": {}}, {"atom": "C2", "bonds_angstrom": {"F283": 1.422, "Si17": 1.879, "Si19": 1.896, "Si16": 1.902}, "bond_angles_degrees": [103.9, 108.7, 108.7, 109.4, 112.7, 113.1]}]}, "near_atoms_in_HSE06_angstrom": {"start": {"H284": [-0.29, 0.75, -0.11], "F283": [-0.05, 0.47, 0.77], "O260": [-0.49, 1.41, -1.45], "O266": [1.79, -1.37, 0.49], "O246": [-2.39, -0.88, 0.44], "O251": [-0.51, -2.66, 0.49], "C2": [0.16, 0.13, 3.15], "Si206": [0.99, -2.64, 1.06], "Si212": [0.76, 2.46, -1.75], "Si216": [-1.45, 0.77, -2.64], "O275": [1.63, 2.68, -0.41], "O256": [-1.07, 2.92, 1.47], "O242": [-3.18, 1.6, 0.27], "O269": [-0.39, 0.17, -3.71], "Si16": [-0.29, -1.6, 3.55], "Si19": [1.9, 0.66, 3.39], "Si17": [-1.15, 1.34, 3.54], "C1": [-2.0, -2.12, 2.91], "C11": [1.0, -2.77, 2.91], "C13": [-2.83, 0.81, 2.94], "C7": [2.3, 2.4, 2.65], "C3": [-0.79, 3.07, 2.88], "O239": [2.01, -3.26, -3.69], "C31": [-0.28, -1.59, 5.43], "C34": [1.88, 0.67, 5.33], "C32": [-1.14, 1.38, 5.43]}, "top, those over 0.1 Å from the start": {"H284": [0.0, 0.0, 0.0], "F283": [0.01, 0.19, 1.41], "C2": [0.15, 0.15, 3.01]}, "end, those over 0.1 Å from the start": {"H284": [0.52, -1.77, -1.97], "F283": [0.0, 0.21, 1.53], "C2": [0.14, 0.16, 2.94], "Si212": [0.72, 2.4, -1.68]}}, "other_routes_in_r²SCAN": ["It came to the given one's energies again.", "It came to the given one's energies again."], "run_times": ["r²SCAN relaxation in our DFT code (282 atoms): 48 s on 16 vCPUs (AMD EPYC).", "r²SCAN single point with a search for lower states in our DFT code, 3 runs (281 to 282 atoms): 100 to 210 s each on 16 vCPUs (AMD EPYC, Intel Xeon).", "sketches of the reaction's routes from a model of springs: 4 s on 2 vCPUs (AMD EPYC).", "searches for saddles and their ends with a learned potential, and not DFT (283 atoms): 22 s on one shared H100.", "r²SCAN single point in our DFT code, 3 runs (283 atoms): 90 to 146 s each on 16 vCPUs (Intel Xeon).", "r²SCAN relaxation of a reaction's end in our DFT code, 8 runs (281 to 283 atoms): 130 to 410 s each on 16 vCPUs (AMD EPYC 9755, Intel Xeon).", "search of the reaction's routes with the learned potential PET-MAD (283 atoms): 1,634 s on 16 vCPUs (AMD EPYC).", "r²SCAN elastic band in our DFT code (283 atoms): 14,069 s on 16 vCPUs (Intel Xeon).", "r²SCAN elastic band in our DFT code, 2 runs (283 atoms): 65 to 67 s each on one H100.", "r²SCAN single point with a search for lower states in our DFT code, 3 runs (283 atoms): 13 s each on one H100.", "HSE06 relaxation in our DFT code (282 atoms): 221 s on 16 vCPUs (AMD EPYC).", "HSE06 single point with a search for lower states in our DFT code, 2 runs (281 to 282 atoms): 29 to 31 s each on one H200.", "HSE06 relaxation of a reaction's end in our DFT code, 3 runs (282 to 283 atoms): 14 to 20 s each on one H100.", "HSE06 elastic band in our DFT code (283 atoms): 188 s on one H100.", "HSE06 single point with a search for lower states in our DFT code, 4 runs (282 to 283 atoms): 31 to 36 s each on one H100.", "HSE06 relaxation of a reaction's end in our DFT code (281 atoms): 17 s on one H200.", "HISS single point with a search for lower states in our DFT code, 4 runs (282 to 283 atoms): 46 to 51 s each on one H100.", "HISS single point with a search for lower states in our DFT code, 2 runs (281 to 282 atoms): 43 to 53 s each on one H200.", "RPBE single point with a search for lower states in our DFT code, 3 runs (283 atoms): 12 s each on one H100.", "RPBE single point with a search for lower states in our DFT code, 3 runs (281 to 282 atoms): 92 to 163 s each on 16 vCPUs (AMD EPYC, Intel Xeon).", "r²SCAN+rVV10 single point with a search for lower states in our DFT code, 3 runs (283 atoms): 13 s each on one H100.", "r²SCAN+rVV10 single point with a search for lower states in our DFT code, 3 runs (281 to 282 atoms): 80 to 197 s each on 16 vCPUs (AMD EPYC, Intel Xeon).", "LC-ωPBE single point with a search for lower states in our DFT code, 4 runs (282 to 283 atoms): 67 to 71 s each on one H100.", "LC-ωPBE single point with a search for lower states in our DFT code, 2 runs (281 to 282 atoms): 65 to 68 s each on one H200.", "r²SCAN displacements of hydrogen in our DFT code, 3 runs (283 atoms): 342 to 483 s each on 16 vCPUs (AMD EPYC 9755, Intel Xeon)."]}